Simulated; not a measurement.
{"property": "adsorption energy", "adsorbate": "HfCp(NMe2)3", "adsorbate_name": "(cyclopentadienyl)tris(dimethylamido)hafnium", "adsorbate_formula": "C11H23HfN3", "surface": "bare Al(111)", "series": ["Adsorption of compounds of Hf on bare Al(111), changing the ligands", "Adsorption of HfCp(NMe2)3 on the close-packed faces of bare metals, changing the metal"], "definition": "The energy of the slab with one adsorbate, less those of the relaxed clean slab and the free adsorbate, so that a negative one means binding. It has no zero-point, thermal or spin–orbit term.", "method": "Plane-wave PAW DFT, with a dipole correction and Gaussian smearing of 0.2 eV, extrapolated to none. r²SCAN+rVV10 relaxed the slabs at a cutoff of 570 eV with a shifted 2×2 mesh, and their energies are single points with a Γ-centred 3×3 mesh. rev-vdW-DF2 and vdW-DF2 each relaxed the lowest structure and its references again, with no search of its own (so a looser form may be lower in it) and with the slab scaled to its own lattice, at 510 eV (570 for vdW-DF2). The free adsorbate is in a box, at Γ with 0.01 eV of smearing, relaxed from a conformer that the learned potential OrbMol chose. The DFT code's cutoffs are the middle of a smooth edge, and its single points have its search for lower electronic states. The slab's runs have no spin.", "slab": "The slab was cut from the bulk crystal, with 4 atomic layers. The lowest 2 are held at the bulk's places. Its cell has 64 Al, and one adsorbate on one side, which is 0.91 per nm².", "search": "The learned potential PET-MAD with D3 and another learned potential proposed poses from 240 starts and 48 further moves. DFT took a few steps in 12 trials, and went on to relax 2. The search was for the whole molecule, and didn't look for its reactions, whose products may lie much lower. A further search with PET-MAD, from 80 more starts, let the molecule's ligands slip on its metal, and DFT's trials include its best whole poses. Starts were put in contact, so a barrier may lie between the gas and a structure here.", "known_errors": "Against 16 measured energies of NH₃ and small organic molecules on Cu, Ag, Au and Pt, r²SCAN+rVV10 failed our check. It missed them by 0.22 eV on average (31% of their mean), always binding too strongly, and changes between like cases by 0.22 eV (42%). The other methods' errors in the energies were 11% in rev-vdW-DF2, 34% in vdW-DF2 and 55% in RPBE (4 cases). None of those adsorbates had Hf. Against the RPA on its own structures, on Cu, Ru, Mo and TiN, r²SCAN+rVV10 bound molecules more strongly by 0.42 eV on average (44%, in 38 cases), and atoms and radicals by 0.45 eV (12%, in 17). rev-vdW-DF2 did so by 21% and 13%. In 70 random cases, two searches that were at least as thorough as this one differed by over 0.05 eV in five (by up to 1.2 eV, or about 50%), and in a sixth only one of them found a minimum with the molecule whole. So a lower structure is missed in a few per cent or more. In 25 cases, 1.3 to 2 times the area moved the energy by 0.02 eV on average (1%), and 0.19 at most. On ten metallic faces two more held layers moved CO's and O's energies by 0.06 eV on average (2%), and by 0.13 at most.", "adsorption_energy_eV": {"r²SCAN+rVV10": -0.9, "rev-vdW-DF2": -0.93, "vdW-DF2": -0.58}, "agreement": "The 3 functionals agree on the sign. They span 0.35 eV, or 39% of r²SCAN+rVV10's value.", "log10_of_the_desorption_rate_per_s": {"about": "Only an estimate, which takes the binding energy for the barrier. Its prefactor of 1e16 per second is assumed, and could be off by two or three powers of ten. Each 0.1 eV of error in the energy is about another, and r²SCAN+rVV10 mostly binds too strongly, so the true rate is probably higher, and may lie outside the range. A reaction may come first.", "150 °C": {"r²SCAN+rVV10": 5, "range_over_the_functionals": [5, 9]}, "300 °C": {"r²SCAN+rVV10": 8, "range_over_the_functionals": [8, 11]}}, "in_r²SCAN+rVV10": {"geometry": {"about": "A bond here is a distance within 0.4 Å of the sum of two covalent radii, or 0.3 Å with H.", "binding": "1 of its N is bonded to 1 Al of the surface.", "bonds_to_the_surface": {"adsorbate N (which had bonds to 2 C and 1 Hf) to surface Al": {"ang": [2.06], "bond_index_ICOBI": [0.52]}}, "height_of_its_lowest_N_over_the_outermost_Al_ang": 2.83, "its_most_changed_bonds_free_and_adsorbed_ang": {"Hf–N": [[2.042, 2.276], [2.047, 2.004], [2.036, 2.046]], "Hf–C": [[2.554, 2.492], [2.559, 2.514], [2.537, 2.492], [2.512, 2.502]], "C–N": [[1.445, 1.484], [1.457, 1.488], [1.445, 1.458], [1.447, 1.45]]}, "angles_free_and_adsorbed_deg": {"at its bonded N": [[109.8, 114.6, 135.6], [105.4, 105.6, 107.9]]}, "largest_move_in_the_slab_but_for_H_ang": {"Al": 0.83}, "shortest_distance_to_its_periodic_images_ang": 3.98}, "parts_of_the_energy_eV": {"straining_the_slab": 0.53, "straining_the_adsorbate": 0.86, "between_its_periodic_images_without_the_slab": -0.03, "joining_the_two_in_those_shapes": -2.26}, "rVV10's_term_within_the_whole_eV": -0.7, "bader_charges_e": {"warning": "Some basins in these runs were ill defined or lay off the nuclei, so these charges are less sure than usual.", "net_on_the_adsorbate's_atoms": -0.21, "at_its_closest_bonds_before_and_after": {"adsorbate N (which had bonds to 2 C and 1 Hf)": [-1.25, -1.41], "surface Al": [0.01, 0.64]}}, "dipole_of_the_free_adsorbate_debye": 0.21, "work_function_clean_and_covered_eV": [4.17, 2.54], "structure": {"about": "In Å, from the slab's nearest atom, with z along the outward normal.", "cell_ang": [[11.281, 0.0, 0.0], [-5.641, 9.77, 0.0], [0.0, 0.0, 31.0]], "adsorbate": ["Hf -1.27 0.70 3.45", "C -0.10 2.82 4.04", "C -0.65 3.03 2.75", "C -2.06 3.03 2.87", "C -2.38 2.81 4.23", "C -1.17 2.69 4.96", "H 0.95 2.78 4.28", "H -0.09 3.19 1.84", "H -2.76 3.15 2.06", "H -3.37 2.72 4.65", "H -1.08 2.50 6.02", "C 0.42 -1.63 2.36", "N 0.28 -0.19 2.04", "C 1.57 0.43 2.42", "H -0.45 -2.20 2.00", "H 1.30 -2.05 1.87", "H 0.52 -1.78 3.44", "H 1.74 0.34 3.50", "H 2.40 -0.08 1.92", "H 1.60 1.48 2.13", "C -3.14 -1.37 2.91", "N -3.13 0.08 3.06", "C -4.47 0.60 2.90", "H -2.15 -1.80 3.10", "H -3.83 -1.85 3.62", "H -3.43 -1.67 1.89", "H -5.13 0.26 3.71", "H -4.47 1.69 2.88", "H -4.91 0.26 1.95", "C -1.66 -1.25 5.88", "N -0.81 -0.34 5.15", "C 0.39 -0.08 5.93", "H -1.87 -0.87 6.90", "H -2.62 -1.38 5.38", "H -1.19 -2.24 5.99", "H 1.02 0.68 5.46", "H 1.00 -0.99 6.04", "H 0.14 0.27 6.94"], "nearest_atoms_of_the_slab": ["Al 0.00 0.00 0.00", "Al 1.42 -2.43 -0.90", "Al 2.81 -0.02 -0.89", "Al -5.62 -0.02 -0.87", "Al -4.22 -2.46 -0.84", "Al -1.37 -2.43 -0.85", "Al -1.38 2.39 -0.83", "Al 1.42 2.39 -0.85", "Al 0.01 4.87 -0.84", "Al -2.77 -0.01 -0.78", "Al -4.21 2.42 -0.86", "Al -2.80 4.87 -0.85"]}}, "as_the_other_functionals_relaxed_it": {"rev-vdW-DF2": {"lattice_longer_by_percent": 1.3, "bond_from_its_N_to_Al_ang": 2.09}, "vdW-DF2": {"lattice_longer_by_percent": 2.6, "binding": "1 of its N is bonded to 1 Al of the surface. Within the slab 3 Al–Al bonds opened.", "bond_from_its_N_to_Al_ang": 2.18}}, "orbital_levels_from_the_vacuum_eV": {"about": "An empty level within 1.2 eV of the vacuum is left out.", "r²SCAN+rVV10": {"free_adsorbate": {"highest_filled": -4.55}}}, "runs_below": "They are those on the slab with its adsorbate, and any that ran out of memory. The references' had like inputs, and are left out with their warnings. The first steps were stopped after six on purpose, which the DFT code can call a failure.", "run_times": ["run in the DFT code that needed more memory: 83 s on 8 vCPUs (AMD EPYC).", "relaxations with a learned potential, and not DFT (102 atoms): 36 s on one shared H100.", "search for poses with the learned potential PET-MAD-S 1.6.0 and D3, 2 runs (102 atoms): 883 to 1,125 s each on 16 vCPUs (Intel Xeon).", "r²SCAN+rVV10 first steps from several poses in the DFT code, 3 runs (102 atoms): 545 to 1,544 s each on 8 vCPUs (Intel Xeon).", "r²SCAN+rVV10 relaxation, 3 runs (102 atoms): 213 to 752 s each on 8 vCPUs (Intel Xeon).", "r²SCAN+rVV10 single point, 2 runs (102 atoms): 291 to 415 s each on 8 vCPUs (AMD EPYC, Intel Xeon).", "rev-vdW-DF2 relaxation (102 atoms): 498 s on 8 vCPUs (Intel Xeon).", "rev-vdW-DF2 single point (102 atoms): 158 s on 8 vCPUs (Intel Xeon).", "vdW-DF2 relaxation (102 atoms): 700 s on 8 vCPUs (Intel Xeon).", "vdW-DF2 single point (102 atoms): 61 s on 8 vCPUs (AMD EPYC)."]}